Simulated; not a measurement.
{"formula": "La2Zr2O7", "space_group": "Fd-3m", "property": "surface energy and band edges", "of": {"face": "(3 1 1)", "terminations": ["O, with 2 O at 0.96 Å beneath it as cut", "O, with 2 O at 0.25 Å and LaZr3O2 at 0.80 Å beneath it as cut"]}, "method": {"name": "r²SCAN on a slab", "program": "dft"}, "notes": ["The cut isn't flat, but goes round some atoms.", "The cut breaks 14.4 La–O (2.34 to 2.64 Å) and 7.2 Zr–O (2.11 Å) bonds per nm², for the two new faces together.", "The slab's two sides differ, so its energy and stress are their means, and any pair of numbers is in the order of the terminations.", "The slab is bare and stoichiometric. A learned potential (PET-OMat) chose its cut.", "The remaining notes are on the crystal's structure and ground state.", "The gap in r²SCAN is typically 20 to 30% too narrow, by our tests."], "caution": "Some of these results are doubtful; see the notes after them.", "structure": {"origin_choice": 2, "cell": {"a": 10.814}, "sites": [["La", "16c", 0, 0, 0], ["Zr", "16d", 0.5, 0.5, 0.5], ["O", "8a", 0.125, 0.125, 0.125], ["O", "48f", 0.4184, 0.125, 0.125]], "relaxed_in": "r²SCAN", "starting_structure": "a measured one from the Crystallography Open Database", "slab": {"atoms": 132, "thickness_A": 19.6, "surface_cell": {"a": 7.65, "b": 13.24, "gamma": 106.8}}}, "values": {"mean_surface_energy_J_per_m2": null, "ionisation_energy_eV": null, "electron_affinity_eV": null}, "ground_state": {"method": "r²SCAN", "program": "dft", "energy_above_hull_meV_per_atom": 0, "magnetic_order": "none"}, "notes_on_the_results": {"notes": ["As cut, the slab has an electric field inside, from a polar cut or from charge that passes between its sides, and it wasn't relaxed. Another termination of this face needn't have one. Such a field tilts a slab's levels, and makes its energy depend on its thickness. So its figures are unreliable, and none is given as a value.", "The remaining notes are on the crystal's structure and ground state.", "Learned potentials relaxed some other structures of this formula and put them higher, and DFT didn't calculate them, so one may still be lower."], "on_the_method": {"known_error": "None applies, since it gives no value."}}, "run_times": {"this_property": ["The learned potential PET-OMat, first guess at the structure, which DFT may not use (22 atoms): 8 s on 4 vCPUs (AMD EPYC).", "The learned potential PET-OMat, screening and relaxations of candidate slabs, 7 runs: from 75 s (at most 128 atoms, 1 face) to 5.2 min (at most 200 atoms, 1 face) on 16 vCPUs, summing to 18 min.", "r²SCAN single point, 23 runs: from 14 s (22 atoms, 66 k-points) to 77 min (176 atoms, 6 k-points, cell with vacuum) on 16 vCPUs, summing to 4.3 h.", "r²SCAN single point, 6 runs (22 atoms): from 7 s (36 k-points) to 28 s (90 k-points) on 4 vCPUs (AMD EPYC), summing to 94 s.", "r²SCAN single point, 8 runs (cell with vacuum): from 29 min (132 atoms, 40 k-points) to 2.8 h (176 atoms, 32 k-points) on 32 vCPUs (AMD EPYC), summing to 7.7 h.", "r²SCAN relaxation in a fixed cell, 2 runs (3 k-points, cell with vacuum): 12 min (110 atoms, 6 steps) and 52 min (176 atoms, 9 steps) on 16 vCPUs (AMD EPYC).", "r²SCAN single point with band energies (176 atoms, 6 k-points, bands at 10 k-points, cell with vacuum): 36 min on 16 vCPUs (AMD EPYC).", "r²SCAN single point with band energies, 2 runs (22 atoms, bands at 1 k-point): 3 s (16 k-points) and 6 s (3×3×3 k-mesh) on 4 vCPUs (AMD EPYC).", "HSE06 single point (22 atoms, 16 k-points): 33 s on 16 vCPUs (Intel Xeon).", "HSE06 single point (110 atoms, 2 k-points, cell with vacuum): 96 min on 32 vCPUs (Intel Xeon).", "Together these used 400 vCPU-hours.", "These runs were for 11 cuts of its faces together."]}}